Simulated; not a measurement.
{"formula": "MgNi", "space_group": "Pm-3m", "property": "magnetic ground state among collinear orders", "method": {"name": "r²SCAN", "program": "dft", "known_error": "On metals of V to Ni other than oxides and halides in our tests, it told rightly whether a magnet has a net moment or is an antiferromagnet in 82 of 96, made strong magnets' net moments 14% too large on average, and gave moments to 13 of 22 that have no magnetic order. Its competing phases and elements may have used any of our builds. Put on one zero, their energies agreed within 0.13 meV per atom in nine of ten, but about one magnetic run in fifty ended in another state."}, "notes": ["The moments are spins alone, and a site's is that within a sphere whose radius is about 0.4 of its atom's shortest bond.", "The polarisation is averaged over about 0.1 eV.", "Moments that are too large can reverse the polarisation's sign, as they do in iron.", "In our tests r²SCAN made most magnetic metals' net moments too large, a few by over half. A weak moment can be several times too large, and even a large one may not be real."], "caution": "Some of these results are doubtful; see the notes after them.", "structure": {"cell": {"a": 3.016}, "sites": [["Mg", "1a", 0, 0, 0], ["Ni", "1b", 0.5, 0.5, 0.5]], "relaxed_in": "r²SCAN", "starting_structure": "a calculated one from the Open Quantum Materials Database"}, "values": {"magnetic_order": "ferromagnetic", "kind_of_order_is_decided_in_this_method": true, "net_moment_μB_per_formula_unit": 0.19, "magnetisation_T": 0.08, "site_moments_μB": {"Ni": 0.26}, "spin_polarisation_at_fermi_level_percent": 42, "list_of_orders": [{"order": "parallel spins", "energy_meV_per_magnetic_atom": 0}, {"order": "spins opposed in none of the Ni–Ni pairs at 3.01 Å and all at 3.03 Å", "energy_meV_per_magnetic_atom": 6.4}, {"order": "spins opposed in half of the Ni–Ni pairs at 3.01 Å and none at 3.03 Å", "energy_meV_per_magnetic_atom": 6.5}, {"order": "no moments", "energy_meV_per_magnetic_atom": 8.3}]}, "ground_state": {"method": "r²SCAN", "program": "dft", "energy_above_hull_meV_per_atom": 57}, "notes_on_the_results": {"notes": ["By their coarse meshes of k-points, the list's energies can be several meV off.", "The crystal's relaxation began in space group Pmma with 4 atoms in the primitive cell, and ended within 0.03 Å of the higher symmetry of space group Pm-3m.", "Another structure of this formula, one built by analogy with a form of MgCo, in space group Fd-3m, lies 50 meV per atom below the crystal.", "DFT often gives a metal weak moments that the real one lacks, so this one's may not be real.", "This is the lowest state found from nine collinear starts. The list's distances and energies, per Ni, are from rougher runs with fewer k-points, on the structure relaxed from parallel spins."]}}